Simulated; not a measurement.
{"series": "Core levels of the products of the adsorption of Ta(NMe2)5 on Ru(0001)", "what_changes": "how the surface is ended", "about": "These values are gathered from the members' own records, and the series may have further members that aren't given here. A pair of members is compared in the methods that have both. The methods disagree on it if two put it in opposite orders, each by more than any stated margin, and it's otherwise too close to tell if one is within that margin. Signs are counted likewise. A percentage is null where the mean size is within the margin. Agreement between methods doesn't show that they're right.", "quantities": [{"quantity": "Ta 4f7/2 binding energy from the Fermi level, in eV", "methods_and_checks": ["Plane-wave PAW DFT in VASP 6.6.1, as the difference of total energies with and without a core hole, corrected on a surface for the hole's periodic images. Each functional takes the same structure, which r²SCAN+rVV10 in our DFT code relaxed, mostly from a learned potential's proposal. Each element's binding energies are tied to one measured line, so the functionals' agreement on their size shows little, and it's their changes between members that test them. The runs have a frozen core, and on our test molecules r²SCAN's 2p shifts of Al, Si, P and S were on average 6 to 7% larger than all-electron PySCF's, by up to 0.6 eV, and some metals' were off by as large a share or more. A small shift whose initial- and final-state parts nearly cancel can be off by a larger one. A member with unlike atoms of an element gives the sort that its note names. Unless the quantity names an element, that atom can be of another element from one member to the next, as the one that binds comes first. Outside metals each face has its own zero, its vacuum level, so a change of binding energy between faces includes that of their potentials, and spectra wouldn't show it as it stands. Members can differ in their site and coverage, and their own records have the known errors."], "members": [{"member": "bare Ru(0001)", "note": "4f7/2 of Ta in C8H24N4Ta, bonded to 4 N, and to Ru of the surface; its sort is unchecked against measurements", "r²SCAN": 23.98, "RPBE": 23.75, "PBEsol": 23.67}, {"member": "Ru(0001), with a full layer of H in fcc hollows", "note": "4f7/2 of Ta in C10H31N5Ta (which has no bond to the surface), bonded to 5 N; its own record has a doubt; its sort is unchecked against measurements. With a hole in every cell the work function is under 2 eV, so the species probably draws too many electrons.", "r²SCAN": 25.08, "RPBE": 24.81, "PBEsol": 24.68}], "agreement": {"margin": 0.1, "all methods": {"on_each_member's_sign": {"agree": 2, "disagree": 0}, "on_each_pair's_order": {"agree": 1, "disagree": 0}}, "RPBE against r²SCAN": {"on_each_member's_sign": {"agree": 2, "disagree": 0}, "on_each_pair's_order": {"agree": 1, "disagree": 0}, "mean_difference": -0.25, "mean_absolute_difference_as_percent_of_the_mean_size": 1.0, "mean_absolute_difference_in_changes_between_members_as_percent_of_their_mean_size": 3.6}, "PBEsol against r²SCAN": {"on_each_member's_sign": {"agree": 2, "disagree": 0}, "on_each_pair's_order": {"agree": 1, "disagree": 0}, "mean_difference": -0.355, "mean_absolute_difference_as_percent_of_the_mean_size": 1.4, "mean_absolute_difference_in_changes_between_members_as_percent_of_their_mean_size": 8.2}}}, {"quantity": "shift from free Ta(NMe2)5's Ta bonded to 5 N, in eV", "methods_and_checks": ["Plane-wave PAW DFT in VASP 6.6.1, as the difference of total energies with and without a core hole, corrected on a surface for the hole's periodic images. Each functional takes the same structure, which r²SCAN+rVV10 in our DFT code relaxed, mostly from a learned potential's proposal. Each element's binding energies are tied to one measured line, so the functionals' agreement on their size shows little, and it's their changes between members that test them. The runs have a frozen core, and on our test molecules r²SCAN's 2p shifts of Al, Si, P and S were on average 6 to 7% larger than all-electron PySCF's, by up to 0.6 eV, and some metals' were off by as large a share or more. A small shift whose initial- and final-state parts nearly cancel can be off by a larger one. A member with unlike atoms of an element gives the sort that its note names. Unless the quantity names an element, that atom can be of another element from one member to the next, as the one that binds comes first. Outside metals each face has its own zero, its vacuum level, so a change of binding energy between faces includes that of their potentials, and spectra wouldn't show it as it stands. Members can differ in their site and coverage, and their own records have the known errors."], "members": [{"member": "bare Ru(0001)", "note": "4f7/2 of Ta in C8H24N4Ta, bonded to 4 N, and to Ru of the surface; counted from free Ta(NMe2)5's Ta bonded to 5 N; its sort is unchecked against measurements", "r²SCAN": -0.35, "RPBE": -0.39, "PBEsol": -0.05}, {"member": "Ru(0001), with a full layer of H in fcc hollows", "note": "4f7/2 of Ta in C10H31N5Ta (which has no bond to the surface), bonded to 5 N; counted from free Ta(NMe2)5's Ta bonded to 5 N; its own record has a doubt; its sort is unchecked against measurements. With a hole in every cell the work function is under 2 eV, so the species probably draws too many electrons.", "r²SCAN": 0.71, "RPBE": 0.64, "PBEsol": 0.81}], "agreement": {"margin": 0.1, "all methods": {"on_each_member's_sign": {"agree": 1, "disagree": 0, "too_close_to_tell": 1}, "on_each_pair's_order": {"agree": 1, "disagree": 0}}, "RPBE against r²SCAN": {"on_each_member's_sign": {"agree": 2, "disagree": 0}, "on_each_pair's_order": {"agree": 1, "disagree": 0}, "mean_difference": -0.055, "mean_absolute_difference_as_percent_of_the_mean_size": 10.4, "mean_absolute_difference_in_changes_between_members_as_percent_of_their_mean_size": 2.8}, "PBEsol against r²SCAN": {"on_each_member's_sign": {"agree": 1, "disagree": 0, "too_close_to_tell": 1}, "on_each_pair's_order": {"agree": 1, "disagree": 0}, "mean_difference": 0.2, "mean_absolute_difference_as_percent_of_the_mean_size": 37.7, "mean_absolute_difference_in_changes_between_members_as_percent_of_their_mean_size": 18.9}}}, {"quantity": "N 1s binding energy from the Fermi level, in eV", "methods_and_checks": ["Plane-wave PAW DFT in VASP 6.6.1, as the difference of total energies with and without a core hole, corrected on a surface for the hole's periodic images. Each functional takes the same structure, which r²SCAN+rVV10 in our DFT code relaxed, mostly from a learned potential's proposal. Each element's binding energies are tied to one measured line, so the functionals' agreement on their size shows little, and it's their changes between members that test them. The runs have a frozen core, and on our test molecules r²SCAN's 2p shifts of Al, Si, P and S were on average 6 to 7% larger than all-electron PySCF's, by up to 0.6 eV, and some metals' were off by as large a share or more. A small shift whose initial- and final-state parts nearly cancel can be off by a larger one. A member with unlike atoms of an element gives the sort that its note names. Unless the quantity names an element, that atom can be of another element from one member to the next, as the one that binds comes first. Outside metals each face has its own zero, its vacuum level, so a change of binding energy between faces includes that of their potentials, and spectra wouldn't show it as it stands. Members can differ in their site and coverage, and their own records have the known errors."], "members": [{"member": "bare Ru(0001)", "note": "1s of N in C2H6N, bonded to 2 C, and to 2 Ru of the surface; its sort is unchecked against measurements", "r²SCAN": 398.52, "RPBE": 398.57, "PBEsol": 398.76}, {"member": "Ru(0001), with a full layer of H in fcc hollows", "note": "1s of N in C10H31N5Ta (which has no bond to the surface), bonded to H, 2 C and Ta; its own record has a doubt; its sort is unchecked against measurements. With a hole in every cell the work function is under 2 eV, so the species probably draws too many electrons.", "r²SCAN": 400.79, "RPBE": 400.78, "PBEsol": 400.73}], "agreement": {"margin": 0.1, "all methods": {"on_each_member's_sign": {"agree": 2, "disagree": 0}, "on_each_pair's_order": {"agree": 1, "disagree": 0}}, "RPBE against r²SCAN": {"on_each_member's_sign": {"agree": 2, "disagree": 0}, "on_each_pair's_order": {"agree": 1, "disagree": 0}, "mean_difference": 0.02, "mean_absolute_difference_as_percent_of_the_mean_size": 0.0, "mean_absolute_difference_in_changes_between_members_as_percent_of_their_mean_size": 2.6}, "PBEsol against r²SCAN": {"on_each_member's_sign": {"agree": 2, "disagree": 0}, "on_each_pair's_order": {"agree": 1, "disagree": 0}, "mean_difference": 0.09, "mean_absolute_difference_as_percent_of_the_mean_size": 0.0, "mean_absolute_difference_in_changes_between_members_as_percent_of_their_mean_size": 13.2}}}, {"quantity": "shift from free Ta(NMe2)5's N bonded to 2 C and Ta, in eV", "methods_and_checks": ["Plane-wave PAW DFT in VASP 6.6.1, as the difference of total energies with and without a core hole, corrected on a surface for the hole's periodic images. Each functional takes the same structure, which r²SCAN+rVV10 in our DFT code relaxed, mostly from a learned potential's proposal. Each element's binding energies are tied to one measured line, so the functionals' agreement on their size shows little, and it's their changes between members that test them. The runs have a frozen core, and on our test molecules r²SCAN's 2p shifts of Al, Si, P and S were on average 6 to 7% larger than all-electron PySCF's, by up to 0.6 eV, and some metals' were off by as large a share or more. A small shift whose initial- and final-state parts nearly cancel can be off by a larger one. A member with unlike atoms of an element gives the sort that its note names. Unless the quantity names an element, that atom can be of another element from one member to the next, as the one that binds comes first. Outside metals each face has its own zero, its vacuum level, so a change of binding energy between faces includes that of their potentials, and spectra wouldn't show it as it stands. Members can differ in their site and coverage, and their own records have the known errors."], "members": [{"member": "bare Ru(0001)", "note": "1s of N in C2H6N, bonded to 2 C, and to 2 Ru of the surface; counted from free Ta(NMe2)5's N bonded to 2 C and Ta (the mean of 5 such atoms, at 402.88 eV in r²SCAN, which lie from 402.74 to 403.32); its sort is unchecked against measurements", "r²SCAN": 0.68, "RPBE": 0.61, "PBEsol": 0.88}, {"member": "Ru(0001), with a full layer of H in fcc hollows", "note": "1s of N in C10H31N5Ta (which has no bond to the surface), bonded to H, 2 C and Ta; counted from free Ta(NMe2)5's N bonded to 2 C and Ta (the mean of 5 such atoms, at 402.88 eV in r²SCAN, which lie from 402.74 to 403.32); its own record has a doubt; its sort is unchecked against measurements. With a hole in every cell the work function is under 2 eV, so the species probably draws too many electrons.", "r²SCAN": 2.91, "RPBE": 2.79, "PBEsol": 2.71}], "agreement": {"margin": 0.1, "all methods": {"on_each_member's_sign": {"agree": 2, "disagree": 0}, "on_each_pair's_order": {"agree": 1, "disagree": 0}}, "RPBE against r²SCAN": {"on_each_member's_sign": {"agree": 2, "disagree": 0}, "on_each_pair's_order": {"agree": 1, "disagree": 0}, "mean_difference": -0.095, "mean_absolute_difference_as_percent_of_the_mean_size": 5.3, "mean_absolute_difference_in_changes_between_members_as_percent_of_their_mean_size": 2.2}, "PBEsol against r²SCAN": {"on_each_member's_sign": {"agree": 2, "disagree": 0}, "on_each_pair's_order": {"agree": 1, "disagree": 0}, "mean_difference": 0.0, "mean_absolute_difference_as_percent_of_the_mean_size": 11.1, "mean_absolute_difference_in_changes_between_members_as_percent_of_their_mean_size": 17.9}}}, {"quantity": "C 1s binding energy from the Fermi level, in eV", "methods_and_checks": ["Plane-wave PAW DFT in VASP 6.6.1, as the difference of total energies with and without a core hole, corrected on a surface for the hole's periodic images. Each functional takes the same structure, which r²SCAN+rVV10 in our DFT code relaxed, mostly from a learned potential's proposal. Each element's binding energies are tied to one measured line, so the functionals' agreement on their size shows little, and it's their changes between members that test them. The runs have a frozen core, and on our test molecules r²SCAN's 2p shifts of Al, Si, P and S were on average 6 to 7% larger than all-electron PySCF's, by up to 0.6 eV, and some metals' were off by as large a share or more. A small shift whose initial- and final-state parts nearly cancel can be off by a larger one. A member with unlike atoms of an element gives the sort that its note names. Unless the quantity names an element, that atom can be of another element from one member to the next, as the one that binds comes first. Outside metals each face has its own zero, its vacuum level, so a change of binding energy between faces includes that of their potentials, and spectra wouldn't show it as it stands. Members can differ in their site and coverage, and their own records have the known errors."], "members": [{"member": "bare Ru(0001)", "note": "1s of C in C2H6N, bonded to 3 H and N; its sort is unchecked against measurements", "r²SCAN": 285.36, "RPBE": 285.31, "PBEsol": 285.29}, {"member": "Ru(0001), with a full layer of H in fcc hollows", "note": "1s of C in C10H31N5Ta (which has no bond to the surface), bonded to 3 H and N; its own record has a doubt; its sort is unchecked against measurements. With a hole in every cell the work function is under 2 eV, so the species probably draws too many electrons.", "r²SCAN": 286.67, "RPBE": 286.58, "PBEsol": 286.52}], "agreement": {"margin": 0.1, "all methods": {"on_each_member's_sign": {"agree": 2, "disagree": 0}, "on_each_pair's_order": {"agree": 1, "disagree": 0}}, "RPBE against r²SCAN": {"on_each_member's_sign": {"agree": 2, "disagree": 0}, "on_each_pair's_order": {"agree": 1, "disagree": 0}, "mean_difference": -0.07, "mean_absolute_difference_as_percent_of_the_mean_size": 0.0, "mean_absolute_difference_in_changes_between_members_as_percent_of_their_mean_size": 3.1}, "PBEsol against r²SCAN": {"on_each_member's_sign": {"agree": 2, "disagree": 0}, "on_each_pair's_order": {"agree": 1, "disagree": 0}, "mean_difference": -0.11, "mean_absolute_difference_as_percent_of_the_mean_size": 0.0, "mean_absolute_difference_in_changes_between_members_as_percent_of_their_mean_size": 6.1}}}, {"quantity": "shift from free Ta(NMe2)5's C bonded to 3 H and N, in eV", "methods_and_checks": ["Plane-wave PAW DFT in VASP 6.6.1, as the difference of total energies with and without a core hole, corrected on a surface for the hole's periodic images. Each functional takes the same structure, which r²SCAN+rVV10 in our DFT code relaxed, mostly from a learned potential's proposal. Each element's binding energies are tied to one measured line, so the functionals' agreement on their size shows little, and it's their changes between members that test them. The runs have a frozen core, and on our test molecules r²SCAN's 2p shifts of Al, Si, P and S were on average 6 to 7% larger than all-electron PySCF's, by up to 0.6 eV, and some metals' were off by as large a share or more. A small shift whose initial- and final-state parts nearly cancel can be off by a larger one. A member with unlike atoms of an element gives the sort that its note names. Unless the quantity names an element, that atom can be of another element from one member to the next, as the one that binds comes first. Outside metals each face has its own zero, its vacuum level, so a change of binding energy between faces includes that of their potentials, and spectra wouldn't show it as it stands. Members can differ in their site and coverage, and their own records have the known errors."], "members": [{"member": "bare Ru(0001)", "note": "1s of C in C2H6N, bonded to 3 H and N; counted from free Ta(NMe2)5's C bonded to 3 H and N; its sort is unchecked against measurements", "r²SCAN": -0.27, "RPBE": -0.41, "PBEsol": -0.19}, {"member": "Ru(0001), with a full layer of H in fcc hollows", "note": "1s of C in C10H31N5Ta (which has no bond to the surface), bonded to 3 H and N; counted from free Ta(NMe2)5's C bonded to 3 H and N; its own record has a doubt; its sort is unchecked against measurements. With a hole in every cell the work function is under 2 eV, so the species probably draws too many electrons.", "r²SCAN": 1.01, "RPBE": 0.83, "PBEsol": 0.9}], "agreement": {"margin": 0.1, "all methods": {"on_each_member's_sign": {"agree": 2, "disagree": 0}, "on_each_pair's_order": {"agree": 1, "disagree": 0}}, "RPBE against r²SCAN": {"on_each_member's_sign": {"agree": 2, "disagree": 0}, "on_each_pair's_order": {"agree": 1, "disagree": 0}, "mean_difference": -0.16, "mean_absolute_difference_as_percent_of_the_mean_size": 25.0, "mean_absolute_difference_in_changes_between_members_as_percent_of_their_mean_size": 3.1}, "PBEsol against r²SCAN": {"on_each_member's_sign": {"agree": 2, "disagree": 0}, "on_each_pair's_order": {"agree": 1, "disagree": 0}, "mean_difference": -0.015, "mean_absolute_difference_as_percent_of_the_mean_size": 14.8, "mean_absolute_difference_in_changes_between_members_as_percent_of_their_mean_size": 14.8}}}, {"quantity": "shift from the substrate's own line, of a surface atom that the species has changed, in eV", "methods_and_checks": ["Plane-wave PAW DFT in VASP 6.6.1, as the difference of total energies with and without a core hole, corrected on a surface for the hole's periodic images. Each functional takes the same structure, which r²SCAN+rVV10 in our DFT code relaxed, mostly from a learned potential's proposal. Each element's binding energies are tied to one measured line, so the functionals' agreement on their size shows little, and it's their changes between members that test them. The runs have a frozen core, and on our test molecules r²SCAN's 2p shifts of Al, Si, P and S were on average 6 to 7% larger than all-electron PySCF's, by up to 0.6 eV, and some metals' were off by as large a share or more. A small shift whose initial- and final-state parts nearly cancel can be off by a larger one. A member with unlike atoms of an element gives the sort that its note names. Unless the quantity names an element, that atom can be of another element from one member to the next, as the one that binds comes first. Outside metals each face has its own zero, its vacuum level, so a change of binding energy between faces includes that of their potentials, and spectra wouldn't show it as it stands. Members can differ in their site and coverage, and their own records have the known errors."], "members": [{"member": "bare Ru(0001)", "note": "3d5/2 of surface Ru bonded to 9 Ru, and to N of the species; its sort is unchecked against measurements", "r²SCAN": -0.18, "RPBE": -0.18, "PBEsol": -0.15}, {"member": "Ru(0001), with a full layer of H in fcc hollows", "note": "3d5/2 of surface Ru bonded to 2 H and 9 Ru; its sort is unchecked against measurements", "r²SCAN": -0.28, "RPBE": -0.27, "PBEsol": -0.27}], "agreement": {"margin": 0.1, "all methods": {"on_each_member's_sign": {"agree": 2, "disagree": 0}, "on_each_pair's_order": {"agree": 0, "disagree": 0, "too_close_to_tell": 1}}, "RPBE against r²SCAN": {"on_each_member's_sign": {"agree": 2, "disagree": 0}, "on_each_pair's_order": {"agree": 0, "disagree": 0, "too_close_to_tell": 1}, "mean_difference": 0.005, "mean_absolute_difference_as_percent_of_the_mean_size": 2.2, "mean_absolute_difference_in_changes_between_members_as_percent_of_their_mean_size": 10.0}, "PBEsol against r²SCAN": {"on_each_member's_sign": {"agree": 2, "disagree": 0}, "on_each_pair's_order": {"agree": 0, "disagree": 0, "too_close_to_tell": 1}, "mean_difference": 0.02, "mean_absolute_difference_as_percent_of_the_mean_size": 8.7, "mean_absolute_difference_in_changes_between_members_as_percent_of_their_mean_size": 20.0}}}]}